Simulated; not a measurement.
{"formula": "Y2MgCo2", "space_group": "Immm", "property": "plasma frequency and Fermi velocity", "method": {"name": "r²SCAN", "program": "The DFT code and BoltzTraP2 26.3.1", "known_error": "In our tests on 28 metals, its plasma frequencies missed the measured ones by 13% in the median and were mostly too high, most of all in the magnets Fe and FeSn, at 1.7 and 2.6 times the measured."}, "notes": ["BoltzTraP2 interpolated the bands from 2186 irreducible k-points. The sums over the Fermi surface are at 300 K, without spin–orbit coupling, averaged over magnetic domains. The plasma frequency is Drude's, unscreened. All electrons are taken to have one mean free path λ, which isn't calculated. Correlations that make electrons heavier are left out.", "These are the figures of the magnetic order that is given, and can change much with that order.", "The remaining notes are on the crystal's structure and ground state.", "r²SCAN puts the magnetic metals Cr, Fe and Co too low in energy beside many of their compounds, so one that has been made can seem unstable, most of all where that element is among its competing phases.", "r²SCAN can give a metal moments that are too large, or that the real one lacks, and can choose the wrong order."], "caution": "The crystal's structure or ground state is in some doubt; see the notes after the results.", "values": {"plasma_frequency_eV": 1.96, "rms_fermi_velocity_1e5_m_per_s": 2.36, "resistivity_times_mean_free_path_1e-16_ohm_m2": 33.9, "lowest_plasma_frequency_eV": 1.63, "highest_plasma_frequency_eV": 2.25, "resistivity_times_mean_free_path_along_best_axis_1e-16_ohm_m2": 28.2, "resistivity_times_mean_free_path_along_worst_axis_1e-16_ohm_m2": 44.8}, "structure": {"cell": {"a": 4.242, "b": 5.686, "c": 8.379}, "sites": [["Y", "4i", 0, 0, 0.2942], ["Mg", "2b", 0, 0.5, 0.5], ["Co", "4g", 0, 0.3048, 0]], "relaxed_in": "r²SCAN", "starting_structure": "a calculated one from the Open Quantum Materials Database"}, "ground_state": {"method": "r²SCAN", "program": "dft", "energy_above_hull_meV_per_atom": 66, "magnetic_order": "antiferromagnetic"}, "notes_on_the_results": {"notes": ["The plasma frequency is 2.25 eV along b, 1.95 along c and 1.63 along a, with a root mean square of 1.96. On their own k-mesh, these sums have 0.53 states per eV and atom at the Fermi level.", "The resistivity times λ is 28.2 × 10⁻¹⁶ Ω m² along b, 32.7 along c and 44.8 along a, with a harmonic mean of 33.9.", "The remaining notes are on the crystal's structure and ground state.", "Another structure of this formula, one built by analogy with a form of Y₂Co₂Cd, in space group Cmmm, lies 62 meV per atom below the crystal.", "In its magnetic order, a distortion strains the crystal by up to 0.8%, which is averaged out in the structure that is given."]}, "run_times": {"this_property": ["r²SCAN single point with band energies, 11 runs (10 atoms, 432 k-points, spin-polarised): from 25 s (bands at 423 k-points) to 70 s (bands at 547 k-points) on 16 vCPUs, summing to 8.2 min.", "BoltzTraP2, band interpolation and Boltzmann transport, 4 runs (10 atoms): from 3 s (12 bands, 113 irreducible k-points) to 29 s (14 bands, 2,186 irreducible k-points) on 4 vCPUs (AMD EPYC), summing to 45 s.", "Together these used 2.2 vCPU-hours."]}}